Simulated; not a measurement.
{"formula": "VPt", "space_group": "Pmma", "property": "plasma frequency and Fermi velocity", "method": {"name": "r²SCAN", "program": "The DFT code and BoltzTraP2 26.3.1", "known_error": "In our tests on 28 metals, its plasma frequencies missed the measured ones by 13% in the median and were mostly too high, most of all in the magnets Fe and FeSn, at 1.7 and 2.6 times the measured."}, "notes": ["BoltzTraP2 interpolated the bands from 746 irreducible k-points. The sums over the Fermi surface are at 300 K, without spin–orbit coupling. The plasma frequency is Drude's, unscreened. All electrons are taken to have one mean free path λ, which isn't calculated. Correlations that make electrons heavier are left out.", "These are the figures of the magnetic order that is given, and can change much with that order.", "The remaining notes are on the crystal's structure and ground state.", "A crystal with this formula and space group has been made, but this one began from another, predicted structure, and needn't have the same arrangement of atoms.", "r²SCAN can give a metal moments that are too large, or that the real one lacks, and can choose the wrong order."], "values": {"plasma_frequency_eV": 3.04, "rms_fermi_velocity_1e5_m_per_s": 2.85, "resistivity_times_mean_free_path_1e-16_ohm_m2": 17.6, "lowest_plasma_frequency_eV": 2.25, "highest_plasma_frequency_eV": 3.69, "resistivity_times_mean_free_path_along_best_axis_1e-16_ohm_m2": 13.7, "resistivity_times_mean_free_path_along_worst_axis_1e-16_ohm_m2": 25.9}, "structure": {"cell": {"a": 13.382, "b": 2.703, "c": 4.751}, "sites": [["V", "2e", 0.25, 0, -0.0039], ["V", "4i", 0.085, 0, 0.3298], ["Pt", "2f", 0.25, 0.5, 0.4894], ["Pt", "4j", 0.0834, 0.5, 0.832]], "relaxed_in": "r²SCAN", "starting_structure": "a calculated one from the Alexandria database"}, "ground_state": {"method": "r²SCAN", "program": "dft", "energy_above_hull_meV_per_atom": 34, "magnetic_order": "antiferromagnetic"}, "notes_on_the_results": {"notes": ["The plasma frequency is 3.69 eV along c, 3.00 along b and 2.25 along a, with a root mean square of 3.04. On their own k-mesh, these sums have 0.62 states per eV and atom at the Fermi level.", "The resistivity times λ is 13.7 × 10⁻¹⁶ Ω m² along c, 17.1 along b and 25.9 along a, with a harmonic mean of 17.6.", "The remaining notes are on the crystal's structure and ground state.", "The crystal lies 34 meV per atom above another structure of this formula, one from the Materials Project in space group Pmma too but with its atoms arranged differently."]}, "run_times": {"this_property": ["r²SCAN single point with band energies, 13 runs (24 atoms, 288 k-points, spin-polarised): from 58 s to 4.8 min (both of those: bands at 160 k-points) on 16 vCPUs, summing to 32 min.", "BoltzTraP2, band interpolation and Boltzmann transport, 4 runs (24 atoms, 34 bands): from 6 s (50 irreducible k-points) to 11 s (746 irreducible k-points) on 4 vCPUs (AMD EPYC), summing to 32 s.", "Together these used 8.6 vCPU-hours."]}}